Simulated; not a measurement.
{"formula": "Pt2Si", "space_group": "P-62m", "property": "phonon-limited electrical resistivity", "method": {"name": "An attempt at harmonic phonons and their coupling to the electrons by linear response in r²SCAN, without spin–orbit coupling", "program": "dft", "known_error": "In our tests, several metals that have been made had an imaginary phonon in PBEsol, and of the 48 that didn't, three had one in r²SCAN."}, "notes": ["The remaining notes are on the crystal's structure and ground state.", "A real form can lie above another if it is made at high pressure or temperature. DFT can also misrank two forms, as r²SCAN puts rutile above anatase, and hcp Co above bcc."], "values": {"resistivity_300K_microohm_cm": null}, "structure": {"cell": {"a": 6.473, "c": 3.612}, "sites": [["Pt", "3f", 0.3814, 0, 0], ["Pt", "3g", 0.7238, 0, 0.5], ["Si", "1a", 0, 0, 0], ["Si", "2d", "1/3", "2/3", 0.5]], "relaxed_in": "r²SCAN", "starting_structure": "a calculated one from the Materials Project"}, "ground_state": {"method": "r²SCAN", "program": "dft", "energy_above_hull_meV_per_atom": 122, "magnetic_order": "none"}, "notes_on_the_results": {"notes": ["No value is given. In r²SCAN it has an imaginary harmonic phonon, of 5.8i meV at Γ. The crystal may distort, or be held by its atoms' own motion, or the functional may be wrong. In that phonon, Si has 99% of the atoms' mean square displacement. That displacement is 100% along c. Of the mean square motion between Si and its nearest neighbours (Pt), nearly all is across the bonds. The run stops at the first phonon past about 2.5i meV, so any that it hadn't reached may be more strongly imaginary. Spin–orbit coupling is left out, which may matter with Pt.", "The remaining notes are on the crystal's structure and ground state.", "The crystal lies 122 meV per atom above another structure of this formula, a measured one (COD 1539010) in space group I4/mmm."]}, "run_times": {"this_property": ["r²SCAN single point, 2 runs (9 atoms): 7 s (112 k-points) and 18 s (896 k-points) on 4 vCPUs (AMD EPYC).", "r²SCAN relaxation (9 atoms, 360 k-points, 3 steps): 12 s on 4 vCPUs (AMD EPYC).", "r²SCAN DFPT electron–phonon coupling with its ground state, Boltzmann resistivity and Eliashberg equations, stopped early after an imaginary phonon (9 atoms, 432 k-points, 16-point q-mesh): 6.6 min on 60 vCPUs (AMD EPYC).", "Together these used 6.7 vCPU-hours."]}}